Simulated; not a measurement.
{"formula": "GeTe", "space_group": "Pnma", "property": "surface energy and band edges", "of": {"face": "(0 0 1)", "termination": "Ge, with 2 Te at 1.88 Å beneath it as cut"}, "method": {"name": "r²SCAN+rVV10 on a slab, with HSE06 for the band edges that are marked so", "program": "dft", "known_error": "In our tests on ten faces, ionisation energies were on average 0.4 eV off in HSE06 and 0.8 in r²SCAN, and up to 1.1 and 1.7 too low (MgO), and seven faces' affinities 0.3 and 0.4 eV off on average, and up to 0.9 and 1.2; the surface energy is untested."}, "notes": ["Layers, chains or molecules can stay where the learned potential left them, with forces under the limit, so the outer atoms' moves are unsure.", "The cut isn't flat, but goes round some atoms.", "The cut breaks 4.1 Ge–Te (2.74 Å) bonds per nm², besides 16.4 Ge–Te (3.48 Å) contacts, for the two new faces together.", "The slab is bare and stoichiometric. A learned potential (PET-OMat) chose its cut and starting positions, from which r²SCAN+rVV10 relaxed it, with its middle held. A reconstruction may have been missed.", "The values leave out spin–orbit coupling."], "caution": "Some of these results are doubtful; see the notes after them.", "structure": {"cell": {"a": 11.815, "b": 4.14, "c": 4.635}, "sites": [["Ge", "4c", 0.1299, 0.25, 0.0945], ["Te", "4c", 0.358, 0.25, 0.9925]], "relaxed_in": "r²SCAN+rVV10", "starting_structure": "a calculated one from the Materials Project", "slab": {"atoms": 40, "thickness_A": 23.2, "surface_cell": {"a": 4.14, "b": 11.82, "gamma": 90.0}}}, "values": {"surface_energy_J_per_m2": 0.34, "ionisation_energy_eV": 4.41, "electron_affinity_eV": 4.11, "ionisation_energy_hse06_eV": 4.43, "electron_affinity_hse06_eV": 3.9, "gap_at_face_eV": 0.3, "tensile_surface_stress_averaged_over_directions_N_per_m": 0.5, "outer_atoms_move_out_from_slab_middle_A": {"Ge": -0.56}}, "measured": ["Measured on GeTe (R3m): electron affinity 4.2 eV (2e+20 carriers per cm³, from Al-Al2O3-GeTe junction, tunnelling)."], "ground_state": {"method": "r²SCAN+rVV10", "program": "dft", "energy_above_hull_meV_per_atom": 57, "magnetic_order": "none"}, "notes_on_the_results": {"notes": ["Relaxing forms new Ge–Te bonds of 2.75 Å in place of severed ones.", "It moves Ge atoms by up to 1.1 Å, so the values are of a face that has rearranged, and may no longer end as it was cut.", "The remaining notes are on the crystal's structure and ground state.", "Started from a learned potential's guess instead, DFT relaxes the crystal into another form, with space group Pnma and 26.71 Å³ per atom, which is 15 meV per atom lower.", "The crystal lies 57 meV per atom above another structure of this formula, one from Alexandria in space group R-3m.", "Another structure of this formula, one from the Materials Project in space group R3m, lies 32 meV per atom below the crystal.", "In r²SCAN+rVV10, a gap as narrow as this crystal's is often half the real one, or less."]}, "run_times": {"this_property": ["The learned potential PET-OMat, first guess at the structure, which DFT may not use (8 atoms): 10 s on 4 vCPUs (Intel Xeon).", "The learned potential PET-OMat, screening and relaxations of candidate slabs, 3 runs (at most 128 atoms): from 52 s (1 face) to 2.2 min (12 faces) on 16 vCPUs, summing to 4.0 min.", "r²SCAN+rVV10 relaxation in a fixed cell (8 atoms, 30 k-points, cell with vacuum, 4 steps): 9 s on 4 vCPUs (Intel Xeon 6975P-C).", "r²SCAN+rVV10 relaxation in a fixed cell, 5 runs (cell with vacuum): from 16 s (16 atoms, 30 k-points, 7 steps) to 68 s (40 atoms, 12 k-points, 5 steps) on 16 vCPUs (AMD EPYC), summing to 3.6 min.", "r²SCAN+rVV10 single point, 7 runs: from 5 s (8 atoms, 147 k-points) to 44 s (24 atoms, 8 k-points, cell with vacuum) on 4 vCPUs (AMD EPYC), summing to 2.1 min.", "r²SCAN+rVV10 single point, 5 runs (cell with vacuum): from 10 s (16 atoms, 49 k-points) to 36 s (40 atoms, 21 k-points) on 16 vCPUs (AMD EPYC), summing to 1.9 min.", "r²SCAN+rVV10 single point with band energies, 3 runs (cell with vacuum): from 16 s (16 atoms, 49 k-points, bands at 33 k-points) to 1.8 min (40 atoms, 21 k-points, bands at 21 k-points) on 16 vCPUs (AMD EPYC), summing to 3.0 min.", "r²SCAN+rVV10 single point with band energies, 2 runs (8 atoms, bands at 1 k-point): 9 s (72 k-points) and 11 s (96 k-points) on 4 vCPUs (AMD EPYC).", "HSE06 single point with band energies (8 atoms, 72 k-points, bands at 5 k-points): 32 s on 16 vCPUs (Intel Xeon).", "HSE06 single point, 3 runs (cell with vacuum): from 54 s (8 atoms, 16 k-points) to 25 min (24 atoms, 8 k-points) on 16 vCPUs (AMD EPYC), summing to 37 min.", "Together these used 13 vCPU-hours.", "These runs were for 3 cuts of its faces together."]}}